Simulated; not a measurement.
{"formula": "C10H13BrO4S", "space_group": "P-1", "property": "effective masses", "method": {"name": "r²SCAN+rVV10 without spin–orbit coupling or phonons, as the bare bands' conductivity masses, averaged over each edge's carriers at 300 K", "program": "The DFT code and BoltzTraP2 26.3.1"}, "notes": ["A carrier's mass is the harmonic mean over directions.", "The distance to the next band is the least at one k-point, among the states within 0.1 eV of the edge.", "A density-of-states mass gives the effective density of states at 300 K, and can lie under the conductivity mass where a band isn't parabolic.", "Coordinates of k are in the reciprocal axes of the conventional cell.", "The remaining notes are on the crystal's structure and ground state.", "In a crystal of molecules, the gap in r²SCAN+rVV10 was typically 35 to 45% narrower than by G₀W₀ in our tests."], "structure": {"cell": {"a": 5.985, "b": 9.065, "c": 10.554, "alpha": 88.83, "beta": 85.99, "gamma": 77.58}, "sites": [["C", "2i", 0.0289, 0.2569, 0.4016], ["C", "2i", 0.0457, 0.6648, 0.8235], ["C", "2i", 0.072, 0.7618, 0.4645], ["C", "2i", 0.1512, 0.6823, 0.6906], ["C", "2i", 0.1862, 0.7446, 0.0096], ["C", "2i", 0.2734, 0.8336, 0.4636], ["C", "2i", 0.2798, 0.665, 0.1271], ["C", "2i", 0.3283, 0.8565, 0.9603], ["C", "2i", 0.3392, 0.7741, 0.692], ["C", "2i", 0.3916, 0.8401, 0.5653], ["H", "2i", 0.0591, 0.1721, 0.5934], ["H", "2i", 0.0053, 0.7987, 0.0251], ["H", "2i", 0.1191, 0.1467, 0.364], ["H", "2i", 0.1248, 0.6515, 0.4177], ["H", "2i", 0.1523, 0.3298, 0.4003], ["H", "2i", 0.1696, 0.5917, 0.1661], ["H", "2i", 0.2898, 0.7489, 0.1977], ["H", "2i", 0.2979, 0.9551, 0.0222], ["H", "2i", 0.3308, 0.8798, 0.3744], ["H", "2i", 0.4517, 0.5973, 0.1052], ["H", "2i", 0.4946, 0.7065, 0.73], ["H", "2i", 0.4622, 0.107, 0.4415], ["H", "2i", 0.5109, 0.8041, 0.9526], ["O", "2i", 0.0129, 0.9881, 0.8076], ["O", "2i", 0.1571, 0.3185, 0.1499], ["O", "2i", 0.2076, 0.6334, 0.9086], ["O", "2i", 0.4074, 0.037, 0.7747], ["S", "2i", 0.2595, 0.933, 0.8065], ["Br", "2i", 0.3047, 0.4707, 0.6419]], "relaxed_in": "r²SCAN+rVV10", "starting_structure": "a measured one from the Crystallography Open Database"}, "values": {"electron_mass_mₑ": 9.0, "electron_masses_by_direction_mₑ": {"at 21° from b": 6.0, "at 14° from [1−11]": 9.1, "at 25° from the normal to the bc plane": 17}, "electron_density_of_states_mass_mₑ": 6.5, "effective_density_of_conduction_states_at_300_K_per_cm3": 4.1e+20, "conduction_bottom_at": "zone-boundary point k = (0, 0, 0.5)", "distance_to_the_next_conduction_band_eV": 0.01, "hole_mass_mₑ": 8.7, "hole_masses_by_direction_mₑ": {"at 14° from the normal to the ac plane": 5.9, "at 8° from a": 7.3, "at 12° from c": 26}, "hole_density_of_states_mass_mₑ": 7.1, "effective_density_of_valence_states_at_300_K_per_cm3": 4.8e+20, "valence_top_at": "zone-boundary point k = (0.5, 0.5, 0.5)", "distance_to_the_next_valence_band_eV": 0.01}, "ground_state": {"method": "r²SCAN+rVV10", "program": "dft", "energy_above_hull_meV_per_atom": 228, "magnetic_order": "none"}, "notes_on_the_results": {"on_the_method": {"known_error": "We have no test on crystals of molecules or on bands as narrow as its electrons' and holes', whose masses depend strongly on the functional, and whose real carriers often hop as small polarons."}}, "run_times": {"this_property": ["r²SCAN+rVV10 single point with band energies, 5 runs (58 atoms, 20 k-points): from 21 s (bands at 40 k-points) to 52 s (bands at 320 k-points) on 16 vCPUs, summing to 3.1 min.", "BoltzTraP2, band interpolation and Boltzmann transport (58 atoms, 5 bands, 351 irreducible k-points): 4 s on 4 vCPUs (AMD EPYC).", "Together these used 50 vCPU-minutes."]}}